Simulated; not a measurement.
{"formula": "Sc2VCo2", "space_group": "C2/c", "property": "electric field gradients and quadrupole couplings", "method": {"name": "r²SCAN", "program": "dft", "known_error": "In our tests on 74 crystals, none a known magnet or with a U, 83 quadrupole couplings lay typically 10% from the measured ones, but small ones can be far off, and in four salts with nearly degenerate d orbitals Fe's Mössbauer splittings were mostly 1.6 to 3 times too large."}, "notes": ["The gradients are for atoms at rest. Vzz is the tensor's principal value of largest size. A coupling is the size of eQVzz/h, for the isotope's tabulated quadrupole moment Q (Stone, IAEA, INDC(NDS)-0833, 2021).", "The gradients are those of the magnetic state, whose order, uneven filling of the orbitals or slight distortion can give a site a gradient or an asymmetry that the structure's symmetry forbids. Where it makes a site's atoms differ, the largest is given. An NQR line leaves out the hyperfine field of that order, which would split it.", "The remaining notes are on the crystal's structure and ground state.", "r²SCAN puts the magnetic metals Cr, Fe and Co too low in energy beside many of their compounds, so one that has been made can seem unstable, most of all where that element is among its competing phases."], "caution": "Some of these results are doubtful; see the notes after them.", "structure": {"cell": {"a": 8.895, "b": 5.233, "c": 6.979, "beta": 101.59}, "sites": [["Sc", "8f", 0.1476, 0.1271, 0.1472], ["V", "4e", 0, 0.6053, 0.25], ["Co", "8f", 0.1368, 0.3594, 0.5005]], "relaxed_in": "r²SCAN", "starting_structure": "a calculated one from the Alexandria database"}, "values": {"sites": {"Sc": {"Vzz_1e21_V_per_m2": 2.58, "asymmetry": 0.77, "isotope": "45Sc", "quadrupole_coupling_size_MHz": 13.8, "highest_NQR_line_MHz": 2.76}, "V": {"Vzz_1e21_V_per_m2": -3.07, "asymmetry": 0.27, "Vzz_axis": "at 60° to its shortest bond (to Co)", "isotope": "51V", "quadrupole_coupling_size_MHz": 3.86, "highest_NQR_line_MHz": 0.82}, "Co": {"Vzz_1e21_V_per_m2": -1.52, "asymmetry": 0.92, "isotope": "59Co", "quadrupole_coupling_size_MHz": 15.5, "highest_NQR_line_MHz": 3.01}}}, "ground_state": {"method": "r²SCAN", "program": "dft", "energy_above_hull_meV_per_atom": 116, "magnetic_order": "ferrimagnetic", "kind_of_order_is_decided_in_this_method": false}, "notes_on_the_results": {"notes": ["By Löwdin's projections, V's d orbitals hold 4.03 electrons, and dxy + dx²−y² − (dxz + dyz)/2 − dz² is 0.00, with z along the axis of Vzz. These counts move charge from anions to cations, so they compare only between sites with like neighbours, and to about 0.03 electron. A positive imbalance makes Vzz more positive, but uneven p orbitals, which aren't counted, often outweigh it.", "At Sc and Co, a coarser mesh of k-points may change the gradient by up to a quarter, or by 0.04 × 10²¹ V/m² where it is small.", "Where the asymmetry is near 1, Vzz's sign and axis say little.", "The remaining notes are on the crystal's structure and ground state.", "The magnetic order is undecided, since the lowest states are too close to rank with confidence. DFT often gives a metal weak moments that the real one lacks, so this one's may not be real."]}, "run_times": {"this_property": ["r²SCAN single point with electric field gradients, 2 runs (10 atoms, spin-polarised): 3.0 min (1,323 k-points) and 7.0 min (2,560 k-points) on 16 vCPUs.", "r²SCAN single point (10 atoms, 600 k-points, spin-polarised): 99 s on 16 vCPUs (AMD EPYC).", "Together these used 3.1 vCPU-hours."]}}